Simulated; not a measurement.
{"material": "amorphous Si₅₇H₄₃ at 1.769 g/cm³", "nominal_atomic_percent": {"H": 43.0, "Si": 57.0}, "how_its_cells_were_made": "Learned potentials (NEPs) cooled 6 melts of about 144 atoms (starting temperature 2100 to 2400 K) at 4.7 to 320 K/ps, at the stated density. Of several coolings of each, the amorphous one of lowest energy was annealed by the learned potential PET-MAD. The amorphous ones were 6 from NEP89. VASP, in r²SCAN+rVV10 without spin, then relaxed each glass's atoms at 0 K. Springs hindered gas molecules from forming while it was hot. The density is an input. So fast a quench leaves far more dangling bonds than a real film has, and the composition may really crystallise or unmix.", "cell": "Number 6 of 6. One cell's values scatter about the glass's.", "atoms_in_the_cell": {"H": 62, "Si": 82}, "structure": {"method": "A learned potential's quench, last relaxed in r²SCAN+rVV10 by our DFT code.", "cubic_cell_side_angstrom": 13.046, "positions_angstrom": {"H": [[12.01, 5.81, 1.03], [10.62, 7.56, 3.07], [5.24, 10.88, 11.09], [7.53, 11.91, 10.72], [1.13, 2.56, 3.83], [9.74, 9.39, 3.03], [10.13, 3.92, 2.6], [6.3, 5.39, 12.57], [3.28, 7.35, 7.51], [8.86, 2.61, 1.01], [7.05, 12.91, 0.2], [1.3, 5.77, 11.97], [8.69, 2.57, 8.93], [7.31, 1.22, 2.74], [7.14, 4.5, 2.14], [0.23, 4.67, 6.81], [2.08, 2.48, 1.83], [2.39, 10.23, 0.65], [2.59, 8.41, 11.41], [4.22, 2.22, 4.59], [9.65, 1.13, 11.77], [10.47, 5.41, 3.96], [1.29, 5.46, 4.17], [7.45, 7.4, 1.05], [11.93, 1.82, 12.35], [1.68, 10.63, 11.73], [5.23, 2.05, 1.51], [6.25, 2.47, 8.89], [5.03, 10.67, 8.68], [4.4, 8.46, 9.34], [4.0, 9.82, 12.92], [4.34, 1.38, 6.87], [7.29, 3.35, 11.79], [12.32, 10.95, 12.02], [3.29, 8.09, 1.6], [12.68, 4.64, 3.01], [1.26, 5.94, 1.72], [3.36, 0.65, 1.11], [3.33, 11.39, 10.08], [9.52, 0.75, 8.34], [2.93, 11.92, 12.44], [3.69, 0.9, 9.11], [9.64, 12.94, 0.8], [5.05, 1.01, 12.58], [3.85, 4.31, 1.72], [11.37, 10.35, 1.29], [4.32, 3.72, 9.56], [2.87, 4.03, 12.13], [11.35, 3.33, 4.36], [11.26, 1.53, 2.14], [9.77, 8.66, 5.49], [7.61, 8.45, 10.85], [6.29, 9.35, 12.61], [3.66, 6.05, 9.48], [12.78, 3.08, 10.3], [0.05, 3.45, 0.52], [9.71, 8.16, 1.48], [6.78, 11.04, 7.69], [5.41, 1.43, 10.29], [7.13, 8.53, 8.98], [8.19, 10.17, 0.83], [5.87, 0.13, 8.33]], "Si": [[12.39, 5.61, 7.56], [2.88, 12.42, 11.04], [5.04, 10.32, 4.39], [8.87, 4.07, 6.15], [7.04, 7.73, 6.21], [8.83, 11.29, 11.15], [10.1, 7.24, 8.66], [6.49, 4.83, 3.45], [12.32, 12.43, 12.26], [12.44, 8.77, 5.25], [6.69, 12.47, 7.31], [2.1, 12.21, 6.92], [0.97, 2.31, 9.97], [7.15, 5.29, 9.51], [8.96, 13.03, 7.19], [3.18, 1.0, 7.72], [12.7, 1.73, 6.53], [1.42, 10.6, 1.7], [0.59, 6.96, 9.02], [10.38, 10.75, 9.46], [7.73, 7.29, 8.42], [12.54, 11.52, 9.09], [7.35, 10.49, 2.03], [0.5, 1.32, 4.38], [2.56, 10.62, 3.81], [8.75, 8.97, 11.64], [10.76, 4.98, 9.1], [10.74, 2.72, 5.58], [6.22, 8.71, 2.99], [0.1, 6.35, 11.3], [12.08, 0.46, 2.78], [1.42, 9.3, 11.14], [11.78, 3.2, 12.88], [9.43, 5.49, 12.76], [5.58, 3.8, 8.75], [12.53, 8.45, 12.06], [11.29, 4.95, 11.37], [12.85, 12.49, 7.03], [7.43, 4.84, 11.76], [2.59, 2.63, 11.7], [0.67, 9.4, 8.98], [0.51, 12.73, 1.16], [12.91, 5.89, 2.24], [10.64, 12.13, 3.98], [8.99, 10.52, 3.64], [10.01, 12.87, 12.4], [1.71, 9.07, 5.37], [4.19, 7.51, 2.64], [1.55, 2.64, 7.69], [0.65, 0.01, 10.47], [5.93, 12.49, 5.06], [2.27, 9.98, 7.44], [10.73, 8.67, 10.44], [4.75, 0.72, 1.99], [9.54, 0.8, 5.08], [12.47, 9.33, 1.28], [8.81, 7.6, 0.46], [4.35, 1.17, 11.28], [9.6, 6.02, 5.0], [2.18, 12.75, 4.66], [4.35, 9.44, 8.23], [8.57, 9.53, 5.77], [5.28, 10.43, 12.51], [4.22, 5.16, 2.9], [9.89, 3.68, 1.15], [4.18, 0.76, 4.27], [5.28, 4.5, 6.59], [7.5, 6.86, 4.14], [7.39, 1.13, 4.24], [4.98, 8.71, 6.13], [2.94, 4.39, 6.82], [3.36, 7.54, 4.88], [6.05, 12.09, 0.95], [11.65, 10.97, 5.72], [6.81, 3.29, 5.2], [1.99, 1.51, 0.71], [8.8, 3.99, 8.48], [2.68, 5.32, 4.72], [12.07, 7.9, 3.09], [11.1, 7.18, 6.45], [2.74, 6.22, 8.32], [9.81, 10.87, 7.2]]}}, "density": {"method": "It's an input.", "g_per_cm3": 1.77}, "pressure": {"method": "The static pressure at that density, in r²SCAN+rVV10 by our DFT code.", "known_error": "It was within 1.5 GPa of VASP's in 19 films. It depends on the quench, and isn't a prediction of a deposited film's stress.", "gpa": 1.2}, "thermal_conductivity": {"method": "Calculated by the harmonic theory of Allen and Feldman, in r²SCAN+rVV10 without spin, by our plane-wave PAW DFT code. That relaxed the cell's atoms again at its volume, to 0.003 eV/Å, and found its force constants by perturbation theory, at 500 eV and the k-point (¼, ¼, ¼). They were interpolated to 4×4×4 wavevectors, with the long-ranged forces of the Born charges. A mode's diffusivity sums its couplings to the others by the heat flux, and we gave that sum's delta function a Gaussian's standard deviation of 1.1 meV, which is four spacings of the lower half of the modes. The modes have Bose–Einstein statistics, and the structure is frozen at every temperature. Anharmonicity, the long free paths of sound waves, any electrons' heat and a film's interfaces are left out.", "known_error": "It failed its check, and can read far too low. For 17 films of silicon nitride, silicon and carbon at room temperature, it gave a median 0.7 of the measured value, and 0.4 to 1.0 for eight in ten. It told them apart no better than one constant does. Hydrogenated silicon came out at a third of the measured value, and a bulk diamond-like carbon at under a tenth. Three carbon films read 0.8 to 1.5 at room temperature, and 0.4 to 0.9 at 100 K.", "at_300_k_w_per_m_k": 0.383, "along_x_y_and_z_at_300_k_w_per_m_k": [0.413, 0.332, 0.403], "by_temperature_w_per_m_k": {"100 K": 0.235, "150 K": 0.296, "200 K": 0.336, "250 K": 0.364, "300 K": 0.383, "400 K": 0.406, "500 K": 0.419, "600 K": 0.427}}, "dielectric_response": {"method": "Perturbation theory in r²SCAN+rVV10 by our DFT code, on a shifted 2×2×2 mesh, with the ions' part from the harmonic modes at Γ. One soft mode can dominate that part in a cell.", "known_error": "These weren't checked against measurements, and defect levels in a quenched cell's gap can inflate them. In 16 cells the electronic constant was a median 7% above that of a method in VASP, and the static one 11%.", "electronic_dielectric_constant": 8.06, "static_dielectric_constant": 9.41, "mean_born_charges_e": {"H": -0.54, "Si": 0.41}}, "run_times": ["r²SCAN+rVV10 relaxation, perturbation theory with a field and Allen–Feldman sums in our DFT code (144 atoms): 2,884 s on 16 vCPUs (AMD EPYC)."]}